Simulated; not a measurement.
{"formula": "BaNb7O9", "space_group": "P4/mmm", "property": "surface energy and work function", "of": {"face": "(0 0 1)", "terminations": ["BaO, with 2 O at 2.00 Å beneath it as cut", "2 O, with Nb at 0.09 Å beneath it as cut"]}, "method": {"name": "r²SCAN on a slab", "program": "dft", "known_error": "In our r²SCAN tests, work functions were 0.2 eV too low on average and up to 0.7 (37 faces of 16 crystals), and five elements' mean surface energies within 21% of measurement; compounds' are untested."}, "notes": ["The surface stress is rough: in our test on one face of a metal, it went from 0.8 to 1.9 N/m with the mesh and the thickness.", "The cut breaks 22.7 Ba–O (2.90 Å) and 5.7 Nb–O (2.10 Å) bonds per nm², for the two new faces together.", "The slab's two sides differ, so its energy and stress are their means, and any pair of numbers is in the order of the terminations.", "The slab is bare and stoichiometric. A learned potential (PET-OMat) chose its cut and starting positions, from which r²SCAN relaxed it, with its middle held. A reconstruction may have been missed, and no other thickness was tried."], "caution": "Some of these results are doubtful; see the notes after them.", "structure": {"cell": {"a": 4.2, "c": 12.451}, "sites": [["Ba", "1a", 0, 0, 0], ["Nb", "1d", 0.5, 0.5, 0.5], ["Nb", "2h", 0.5, 0.5, 0.1684], ["Nb", "4i", 0, 0.5, 0.3284], ["O", "1c", 0.5, 0.5, 0], ["O", "2e", 0, 0.5, 0.5], ["O", "2g", 0, 0, 0.3344], ["O", "4i", 0, 0.5, 0.1609]], "relaxed_in": "r²SCAN", "starting_structure": "a measured one from the Crystallography Open Database", "slab": {"atoms": 17, "thickness_A": 12.5, "surface_cell": {"a": 4.2, "b": 4.2, "gamma": 90.0}}}, "values": {"mean_surface_energy_J_per_m2": 1.1, "work_function_eV": [1.13, 3.01], "mean_tensile_surface_stress_averaged_over_directions_N_per_m": 2.1, "outer_atoms_move_out_from_slab_middle_A": [{"Ba": -0.14, "O": -0.01}, {"O": -0.03}]}, "ground_state": {"method": "r²SCAN", "program": "dft", "energy_above_hull_meV_per_atom": 0, "magnetic_order": "none"}, "notes_on_the_results": {"notes": ["A work function as low as this is doubtful, and the real one is probably higher."]}, "run_times": {"this_property": ["The learned potential PET-OMat, first guess at the structure, which DFT may not use (17 atoms): 11 s on 4 vCPUs (AMD EPYC).", "The learned potential PET-OMat, screening and relaxations of candidate slabs, 3 runs (at most 112 atoms): from 36 s (1 face) to 4.4 min (12 faces) on 16 vCPUs (AMD EPYC), summing to 7.2 min.", "r²SCAN relaxation in a fixed cell, 4 runs (cell with vacuum): from 24 s (17 atoms, 81 k-points, 6 steps) to 14 min (102 atoms, 15 k-points, 8 steps) on 16 vCPUs (AMD EPYC), summing to 28 min.", "r²SCAN single point (17 atoms, 169 k-points, cell with vacuum): 66 s on 4 vCPUs (AMD EPYC).", "r²SCAN single point, 7 runs: from 9 s (17 atoms, 1,014 k-points) to 3.1 min (102 atoms, 35 k-points, cell with vacuum) on 16 vCPUs, summing to 7.5 min.", "Together these used 11 vCPU-hours.", "These runs were for 4 cuts of its faces together."]}}